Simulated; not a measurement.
{"formula": "Sr2SiO4", "space_group": "Fddd", "property": "relaxed structure and formation energy", "method": {"name": "r²SCAN", "program": "dft", "known_error": "On oxides and halides in our tests, it missed measured formation enthalpies by 0.07 eV per atom and volumes by 1% on average. Its competing phases and elements may have used any of our builds. Put on one zero, their energies agreed within 0.13 meV per atom in nine of ten, but about one magnetic run in fifty ended in another state."}, "notes": ["A learned potential took the relaxation's first steps, and DFT finished it. No distortion of lower symmetry was looked for, except any that an order of spins or orbitals brings, so the crystal may be unstable against one.", "The hull is built from a list of measured and predicted phases of these elements, in the same method. Most of those were relaxed by a learned potential and then loosely by DFT, which in a few left the potential's cell as it was.", "The formation energy is relative to fcc Sr (ferromagnetic in r²SCAN, unlike the real metal; the moments lower that metal by about 8 meV per Sr atom), diamond Si and O₂ molecules.", "The gap in r²SCAN is typically 20 to 30% too narrow, by our tests."], "structure": {"origin_choice": 2, "cell": {"a": 6.404, "b": 10.188, "c": 12.957}, "sites": [["Sr", "16f", 0.125, 0.4396, 0.125], ["Si", "8a", 0.125, 0.125, 0.125], ["O", "32h", 0.026, 0.2762, 0.4422]], "relaxed_in": "r²SCAN", "before_relaxation": {"source": "a calculated one from the Open Quantum Materials Database", "space_group": "Fddd", "origin_choice": 2, "cell": {"a": 6.372, "b": 10.085, "c": 12.901}, "sites": [["Sr", "16f", 0.125, 0.4417, 0.125], ["Si", "8a", 0.125, 0.125, 0.125], ["O", "32h", 0.0267, 0.2744, 0.4428]]}}, "values": {"formation_energy_eV_per_atom": -3.243, "energy_above_hull_meV_per_atom": 53, "cohesive_energy_eV_per_atom": 6.05, "band_gap_eV": 4.65, "gap_is_direct": false, "least_direct_gap_eV": 4.89, "density_g_per_cm3": 4.2, "volume_Å3_per_atom": 15.1, "magnetic_order": "none", "dimensions_of_bonding": 3, "is_polar": false, "nearest_neighbours_Å": {"Si–O": 1.64, "Sr–O": 2.48}, "neighbours": {"Sr": "6 O (2 at 2.48, 2 at 2.55 and 2 at 2.56 Å)", "Si": "4 O at 1.64 Å [SiO₄ tetrahedron, angles 105 to 116°]", "O": "1 Si at 1.64 Å and 3 Sr (1 at 2.48, 1 at 2.55 and 1 at 2.56 Å)"}, "shortest_distances_of_other_pairs_Å": {"Sr–Si": 3.2, "Sr–Sr": 3.46}, "lowest_mixture_of_other_formulas": [{"formula": "Sr3SiO5", "space_group": "P4/ncc", "share_of_atoms": 0.643, "formation_energy_eV_per_atom": -3.219, "structure_is_from": "the Materials Project"}, {"formula": "SrSiO3", "space_group": "C2/c", "share_of_atoms": 0.357, "formation_energy_eV_per_atom": -3.271, "structure_is_from": "the Materials Project"}], "energy_above_that_mixture_meV_per_atom": -6}, "measured": ["Measured on Sr2SiO4 (orthorhombic, Pnma): density 4.5 g/cm³ (298 K).", "Measured on Sr2SiO4 (phase not stated): density 4.5 g/cm³.", "Measured on Sr2SiO4 (phase not stated): formation enthalpy -2270.5 kJ/mol (298 K).", "Measured on Sr2SiO4 (orthorhombic, Pnma): formation enthalpy -2305 kJ/mol (298 K).", "Measured on Sr2SiO4 (phase not stated): formation enthalpy -2304.5 kJ/mol (298 K)."], "notes_on_the_results": {"notes": ["Through its 6 O, Sr shares edges with 4 Sr and 1 Si, and corners with 4 Sr (Sr–O–Sr 123°) and 4 Si. Through its 4 O, Si shares edges with 2 Sr, and corners with 8 Sr.", "The crystal lies 53 meV per atom above another structure of this formula, one from the Materials Project in space group P2_1/c. That structure has a formation energy of −3.296 eV per atom and 14.0 Å³ per atom, and is listed with 28 atoms in its primitive cell. On its own mesh of k-points, that structure's gap is 5.4 eV in r²SCAN. The Materials Project or the COD lists a sample in that space group.", "No moments survive from a start with parallel spins.", "The band gap is indirect, from a point near k = (0.59, 0, 0) to Γ. The least direct gap lies at Γ. Here k is in the reciprocal axes of the conventional cell."]}, "run_times": {"relaxation_and_ground_state": ["The learned potential PET-MAD, first guess at the structure, which DFT may not use (14 atoms): 12 s on 4 vCPUs (AMD EPYC).", "r²SCAN single point, 2 runs (14 atoms): 11 s (45 k-points, spin-polarised) and 13 s (192 k-points) on 4 vCPUs (AMD EPYC).", "r²SCAN relaxation (14 atoms, 45 k-points, 4 steps): 14 s on 4 vCPUs (AMD EPYC).", "r²SCAN single point with band energies, 2 runs (14 atoms, 45 k-points): 9 s (bands at 11 k-points) and 16 s (bands at 60 k-points) on 4 vCPUs (AMD EPYC).", "Together these used 5.0 vCPU-minutes."]}}